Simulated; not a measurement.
{"title": "an adsorbed NbOF taking F from the terrace, and leaving as NbOF₂, on Nb(110) with 1 F on the cell's terrace", "sort": "a metal adatom's uptake of a ligand, and its desorption", "process": "chemical etching, by neutral molecules or atoms in a vacuum, with no ions, light or solvent", "equation": "*NbOF + *F → NbOF₂(g)", "notation": "A star marks an atom or group that is bound to the metal, and (g) one molecule in the gas. The adatom is written with every ligand that touches it, whether or not that also touches the terrace.", "surface": "Nb(110), with one Nb adatom as *NbOF, and 1 further F on the terrace in each cell (0.8 per nm²). A learned potential relaxed 240 arrangements, and DFT 3 of the lowest that have just those ligands on the adatom, a further F near it and a whole terrace. The lowest that kept those ligands and the terrace in DFT is used, and another form may be lower.", "series": [{"series": "A metal's adatom takes a ligand from the terrace and desorbs (the element that it takes: F; the atoms of that element that it already has: 1; its other ligands, which are O atoms: 1; the atoms of that element on the cell's terrace: 1)", "what_changes": "the metal and its face", "here": "Nb on Nb(110)"}, {"series": "A metal's adatom takes a ligand from the terrace and desorbs (the metal and its face: Nb on Nb(110); the atoms of that element that it already has: 1; its other ligands, which are O atoms: 1; the atoms of that element on the cell's terrace: 1)", "what_changes": "the element that it takes", "here": "F"}, {"series": "A metal's adatom takes a ligand from the terrace and desorbs (the metal and its face: Nb on Nb(110); the element that it takes: F; its other ligands, which are O atoms: 1; the atoms of that element on the cell's terrace: 1)", "what_changes": "the atoms of that element that it already has", "here": 1}, {"series": "A metal's adatom takes a ligand from the terrace and desorbs (the metal and its face: Nb on Nb(110); the element that it takes: F; the atoms of that element that it already has: 1; the atoms of that element on the cell's terrace: 1)", "what_changes": "its other ligands, which are O atoms", "here": 1}, {"series": "A metal's adatom takes a ligand from the terrace and desorbs (the metal and its face: Nb on Nb(110); the element that it takes: F; the atoms of that element that it already has: 1; its other ligands, which are O atoms: 1)", "what_changes": "the atoms of that element on the cell's terrace", "here": 1}], "method": {"slab": "The slab was cut from the bulk crystal, with 4 atomic layers. The lowest 2 are held at the bulk's places. For this record DFT relaxed all but the 32 held atoms of the slab's 68 (Nb₆₅OF₂), in a periodic cell of 11.41 by 11.41 Å at 109° (1.23 nm²) that is 22.5 Å high.", "dft": "Plane-wave PAW DFT, with a cutoff of 570 eV (around which the plane waves fade out), a 3×3 mesh of k-points centred on Γ, Gaussian smearing of 0.2 eV and a dipole correction. Each gas is one molecule in a box, at the same cutoff. Structures were converged on r²SCAN+rVV10's own forces, to 0.03 eV/Å unless a doubt says otherwise, by our optimiser, in which a learned potential only chooses the next point. Each energy is then a single point with a search for lower electronic states, magnetic ones included. The values in rev-vdW-DF2 and RPBE are such single points on r²SCAN+rVV10's structures, and not those methods' own minima or saddles. RPBE has no dispersion term, so can put a state that dispersion binds, as it does a large adsorbed molecule, far too high.", "search": "Paths were searched with the potential PET-MAD (PET-MAD-S 1.6, learned from r²SCAN without spin), with D3(BJ) added. From 2 choices of reacting atoms it relaxed 97 poses with the bonds half made, tried to climb from 5 of them to saddles, and drove the bonds from 10 other starts, and found 8 paths, repeats included. The choices were of these sorts: with F pulled along the terrace; with F pulled off the terrace. 4 of the lowest paths were then tried in DFT. The record gives the lowest, preferring those without side reactions. Each saddle has a negative curvature in DFT, and was followed down on both sides. A lower path, or another reaction altogether, may exist. Beside those counts, a second search from 25 new starts, with another learned potential, offered DFT two further paths. A further search with the first potential set a terrace's F down all around the group, and pulled it in from 8 places where it came to rest. That gave no path, or none that looked clearly better, for DFT to follow. The path leaves out a move of over 1 Å on the terrace. So a learned potential tried 254 hops, turns and uptakes, in search of a whole route, with any minima that the terrace's symmetry or an exchange of like atoms relates taken as one. DFT sized 1 route, by a few steps of relaxation at new minima, and across the proposed modes of new saddles.", "zero_point_terms": "They are harmonic, from the vibrations of 8 atoms at and around the reacting bonds, with all the others held.", "warnings": "The optimiser's points go through the program's interface for dynamics, which can warn of a trajectory's energy whenever the search jumps to an unrelated structure. A real change of electronic state at a given structure shows against its single point, and is then listed as a doubt."}, "known_errors": ["This sort of step hasn't been checked against measurements. In a related check of 14 measured bonds of H, O, Cl and I atoms to metals, r²SCAN+rVV10 overbound by a mean 12% (28% in the four with a halogen), where RPBE erred by 5%.", "In 25 such steps whose site and path were searched again, from other seeds and harder, the barrier moved by a mean 0.09 eV (16%). It fell by 0.1 to 0.2 eV in four, and rose by 0.1 to 0.5 eV in six. ", "Energies are electronic ones, extrapolated to no smearing, with no zero-point, thermal or entropy terms and no spin–orbit coupling. They hold for this slab and coverage, and the slab's size wasn't varied for this case.", "The adatom stands for one that a step edge, an ion or earlier etching has supplied, and the cost of making it isn't included. Real metals often etch through a thicker reacted layer, or as dimers and trimers, which weren't calculated."], "doubts": ["The leaving molecule has an open shell, for which semilocal DFT without spin–orbit coupling is less sure. That bears only on the energies to the gas."], "reacting_bonds": {"mechanism_searched": "The adatom binds one more F, which may also stay bound to the terrace. The path ends at the adsorbed NbOF₂, if that has a minimum, and the desorption is then given only as an energy.", "bonds_to_form": ["Nb65–F68"], "bonds_free_to_break_or_stay": ["Nb53–F68", "Nb56–F68", "Nb57–F68"]}, "outcome": "One saddle was found on the path. The step's largest rise is from the surface before the step to the products apart. The barrier counts from before a move of 2.0 Å to the path's start, whose own saddle wasn't located. At the path's end the new ligand is on 2 terrace atoms.", "values": [{"quantity": "barrier", "definition": "The energy of the saddle less that of the surface before the step. The path itself starts 0.17 eV above the latter, and no saddle between those two was converged.", "eV": {"r²SCAN+rVV10": 0.67, "rev-vdW-DF2": 0.61, "RPBE": 0.62}, "agreement": "The slab's 2 methods with dispersion span 0.06 eV, or 9% of r²SCAN+rVV10's value.", "zero_point_term_to_add_eV": {"r²SCAN+rVV10": -0.02}}, {"quantity": "reverse barrier", "definition": "The energy of the saddle less that of the path's end.", "eV": {"r²SCAN+rVV10": 0.09, "rev-vdW-DF2": 0.09, "RPBE": 0.1}, "agreement": "The slab's 2 methods with dispersion span 0.00 eV.", "zero_point_term_to_add_eV": {"r²SCAN+rVV10": -0.01}}, {"quantity": "largest rise", "definition": "Each method's own largest rise from one state to a later one, between the reactants and the products, among the states that it calculated. In r²SCAN+rVV10 it's from the surface before the step to the products apart.", "eV": {"r²SCAN+rVV10": 5.0, "rev-vdW-DF2": 4.44, "RPBE": 3.01}, "agreement": "The slab's 2 methods with dispersion span 0.56 eV, or 11% of r²SCAN+rVV10's value.", "zero_point_term_to_add_eV": {"r²SCAN+rVV10": -0.04}}, {"quantity": "reaction energy", "definition": "The energy of the products apart less that of the surface before the step. It's negative where the step releases energy. The surface after was relaxed from this path's end, and may not be in its lowest form.", "eV": {"r²SCAN+rVV10": 5.0, "rev-vdW-DF2": 4.44, "RPBE": 3.01}, "agreement": "The slab's 2 methods with dispersion agree on the sign, and span 0.56 eV, or 11% of r²SCAN+rVV10's value. RPBE, without dispersion, has the same sign as r²SCAN+rVV10.", "zero_point_term_to_add_eV": {"r²SCAN+rVV10": -0.04}}, {"quantity": "reaction energy before anything leaves", "definition": "The energy of the path's end less that of the surface before the step. The path's end may not be the adsorbed product's lowest form.", "eV": {"r²SCAN+rVV10": 0.58}, "zero_point_term_to_add_eV": {"r²SCAN+rVV10": -0.01}}, {"quantity": "desorption energy of what leaves", "definition": "The energy of the products apart less that of the path's end. It includes the surface's relaxation afterwards, and no barrier to it was searched for. The path's end may not be the adsorbed product's lowest form.", "eV": {"r²SCAN+rVV10": 4.42, "rev-vdW-DF2": 3.92}, "zero_point_term_to_add_eV": {"r²SCAN+rVV10": -0.03}}], "rate_constants": {"about": "log₁₀ of rates in s⁻¹ over one saddle at one site, by harmonic transition-state theory. Each takes its method's energies, and r²SCAN+rVV10's quantum vibrations of the atoms that the zero-point terms cover, with those under 50 cm⁻¹ raised to that. The spread is that of the methods with dispersion. It isn't the whole error, since tunnelling, other paths, anharmonic motion and the other atoms' entropy are left out. None is given where a barrier is too low for the theory, or from a molecule that the method binds by under 3kT. They haven't been checked against measurements, and aren't rates of growth or etching.", "tables": [{"of": "From the surface before the step over the saddle. The products lie above this saddle, so the whole step can be far slower.", "rates": [{"celsius": 25, "log10_per_second": {"r²SCAN+rVV10": 1.7, "rev-vdW-DF2": 2.7, "RPBE": 2.5}, "spread_in_decades": 1.0}, {"celsius": 250, "log10_per_second": {"r²SCAN+rVV10": 6.5, "rev-vdW-DF2": 7.1, "RPBE": 7.0}, "spread_in_decades": 0.6}, {"celsius": 600, "log10_per_second": {"r²SCAN+rVV10": 9.1, "rev-vdW-DF2": 9.4, "RPBE": 9.4}, "spread_in_decades": 0.3}]}, {"of": "Backwards from the path's end over the saddle.", "rates": [{"celsius": 25, "log10_per_second": {"r²SCAN+rVV10": 11.1, "rev-vdW-DF2": 11.0, "RPBE": 10.9}, "spread_in_decades": 0.1}, {"celsius": 250, "log10_per_second": {"r²SCAN+rVV10": 11.7, "rev-vdW-DF2": 11.7, "RPBE": 11.6}, "spread_in_decades": 0.0}, {"celsius": 600, "log10_per_second": {"r²SCAN+rVV10": 12.0, "rev-vdW-DF2": 12.0, "RPBE": 12.0}, "spread_in_decades": 0.0}]}]}, "notes": ["A separate search found no form of the adsorbed product that lies more than 0.05 eV below the path's end in r²SCAN+rVV10."], "states": {"about": "All of these are r²SCAN+rVV10's, unless a key names another method. An atom's number is its place in the cell, and a bonded neighbour is any atom within about 1.3 times the sum of the covalent radii, which at a saddle can be a mere contact. Energies count from the surface before the step, with any arriving gas far away. An imaginary wavenumber is from DFT's curvature along a direction that the optimiser's model gave, so its size is a lower limit. Atoms' moments are Hirshfeld's. Where a molecule has no bound empty level, its LUMO is a state of its box. A d band's centre is taken from 10 eV below the Fermi level to 5 eV above. The dipole is the whole cell's, and is positive where its positive end is on top.", "in_order": [{"state": "the surface before the step", "is": "a minimum", "energy_eV": 0.0, "lengths_Å": {"Nb65–F68": 4.24, "Nb53–F68": 2.24, "Nb56–F68": 2.23, "Nb57–F68": 2.26}, "bonded_neighbours_Å": {"Nb53": "O66 2.10, F68 2.24, 11 Nb at 2.81 to 3.35", "Nb56": "F68 2.23, 10 Nb at 2.72 to 3.34", "Nb57": "F68 2.26, 10 Nb at 2.68 to 3.34", "Nb65": "F67 2.03, O66 2.08, Nb49 2.50, Nb54 2.69, Nb50 2.92, Nb53 3.05", "F68": "Nb56 2.23, Nb53 2.24, Nb57 2.26"}, "bader_charges_e": {"Nb53": 0.59, "Nb56": 0.19, "Nb57": 0.1, "Nb65": 0.77, "F68": -0.79}, "work_function_eV": 4.26, "d_band_centres_from_the_fermi_level_eV": {"Nb53": 0.62, "Nb56": 0.63, "Nb57": 0.68, "Nb65": 0.43}, "dipole_e_Å": 0.31}, {"state": "the path's start", "is": "a minimum", "energy_eV": 0.17, "lengths_Å": {"Nb65–F68": 3.87, "Nb53–F68": 2.28, "Nb56–F68": 4.01, "Nb57–F68": 2.19}, "other_bonds_since_the_reactants": "Nb58–F68 formed"}, {"state": "the saddle", "is": "a saddle", "energy_eV": 0.67, "lengths_Å": {"Nb65–F68": 2.69, "Nb53–F68": 2.3, "Nb56–F68": 4.7, "Nb57–F68": 3.41}, "angles_deg": {"Nb53–F68–Nb65": 79, "Nb56–F68–Nb65": 92, "Nb57–F68–Nb65": 136}, "imaginary_wavenumber_per_cm": 79, "bonded_neighbours_Å": {"Nb53": "O66 2.11, F68 2.30, 11 Nb at 2.79 to 3.42", "Nb56": "10 Nb at 2.74 to 3.33", "Nb57": "10 Nb at 2.62 to 3.34", "Nb65": "F67 2.02, O66 2.11, Nb49 2.49, Nb54 2.67, Nb50 2.87, Nb53 3.19", "F68": "Nb58 2.27, Nb53 2.30, Nb54 2.36"}, "bader_charges_e": {"Nb53": 0.57, "Nb56": -0.1, "Nb57": -0.13, "Nb65": 0.9, "F68": -0.81}, "work_function_eV": 4.25, "dipole_e_Å": 0.32, "other_bonds_since_the_reactants": "Nb54–F68 and Nb58–F68 formed"}, {"state": "the path's end", "is": "a minimum", "energy_eV": 0.58, "lengths_Å": {"Nb65–F68": 2.14, "Nb53–F68": 2.28, "Nb56–F68": 4.69, "Nb57–F68": 3.79}, "bonded_neighbours_Å": {"Nb53": "O66 2.13, F68 2.28, 11 Nb at 2.81 to 3.45", "Nb56": "10 Nb at 2.75 to 3.33", "Nb57": "10 Nb at 2.64 to 3.33", "Nb65": "F67 2.00, F68 2.14, O66 2.14, Nb49 2.51, Nb54 2.68, Nb50 2.90, Nb53 3.15", "F68": "Nb65 2.14, Nb53 2.28, Nb54 2.41"}, "bader_charges_e": {"Nb53": 0.55, "Nb56": -0.1, "Nb57": -0.14, "Nb65": 1.07, "F68": -0.79}, "work_function_eV": 4.27, "dipole_e_Å": 0.3, "other_bonds_since_the_reactants": "Nb54–F68 formed"}, {"state": "the surface after the step", "is": "a minimum", "bonded_neighbours_Å": {"Nb53": "10 Nb at 2.77 to 3.30", "Nb56": "10 Nb at 2.77 to 3.29", "Nb57": "10 Nb at 2.77 to 3.29"}, "bader_charges_e": {"Nb53": -0.11, "Nb56": -0.11, "Nb57": -0.11}, "work_function_eV": 4.67, "dipole_e_Å": 0.04}, {"state": "the leaving gas", "is": "a molecule of NbOF₂", "lengths_Å": {"Nb65–F68": 1.88}, "bonded_neighbours_Å": {"Nb65": "O66 1.69, F67 1.88, F68 1.88", "F68": "Nb65 1.88"}, "bader_charges_e": {"Nb65": 2.25, "F68": -0.67}, "moments_muB": {"molecule": 1.0, "Nb65": 0.98}, "homo_lumo_gap_eV": {"r²SCAN+rVV10": 2.18}}]}, "structures": {"about": "Positions in Å of the reacting groups and the atoms that hold them, with the vacuum along +z. The minima and saddles are r²SCAN+rVV10's. The slab is periodic in its plane, so two bonded atoms may be printed a cell apart.", "the path's start": "Nb49 3.67 5.41 12.76; Nb50 2.71 8.17 13.16; Nb52 4.78 2.87 13.06; Nb53 6.67 5.36 13.01; Nb54 5.67 8.04 12.86; Nb56 7.74 2.57 12.86; Nb57 9.68 5.26 12.94; Nb58 8.54 8.02 13.00; Nb65 4.48 6.57 14.80; O66 5.16 4.68 14.28; F67 3.04 7.90 15.30; F68 8.31 6.25 14.33", "the saddle": "Nb49 3.69 5.41 12.75; Nb50 2.72 8.17 13.17; Nb52 4.79 2.86 13.06; Nb53 6.73 5.27 12.95; Nb54 5.65 8.05 12.88; Nb56 7.73 2.60 12.88; Nb57 9.68 5.30 12.92; Nb58 8.54 8.05 12.97; Nb65 4.49 6.59 14.79; O66 5.18 4.67 14.26; F67 2.98 7.82 15.32; F68 7.12 7.00 14.40", "the path's end": "Nb49 3.68 5.41 12.75; Nb50 2.71 8.16 13.16; Nb52 4.78 2.84 13.05; Nb53 6.72 5.25 12.99; Nb54 5.67 8.05 12.88; Nb56 7.72 2.59 12.88; Nb57 9.65 5.30 12.92; Nb58 8.63 8.06 12.90; Nb65 4.51 6.58 14.80; O66 5.13 4.61 14.24; F67 2.98 7.76 15.33; F68 6.64 6.78 14.69"}, "run_times": ["search for an adatom's site with the learned potential PET-MAD and D3(BJ), 2 runs (68 atoms): 463 to 554 s each on 16 vCPUs (AMD EPYC).", "r²SCAN+rVV10 relaxation, with the learned potential PET-MAD choosing the steps, 8 runs (64 to 68 atoms): 146 to 577 s each on 16 vCPUs (AMD EPYC, Intel Xeon).", "r²SCAN+rVV10 single point, with a search for lower electronic states, 11 runs (64 to 68 atoms): 681 to 2,361 s each on 16 vCPUs (AMD EPYC, Intel Xeon).", "r²SCAN+rVV10 relaxations of a molecule in the DFT code, from several shapes and spins (4 atoms): 511 s on 8 vCPUs (AMD EPYC).", "search for the step's paths with the learned potential PET-MAD and D3(BJ) (68 atoms): 1,241 s on 16 vCPUs (AMD EPYC).", "starts for a second search with the learned potential PET-MAD and D3(BJ) (68 atoms): 229 s on 8 vCPUs (AMD EPYC).", "searches for saddles and their ends with a learned potential, and not DFT, 6 runs (68 atoms): 52 to 122 s each on one shared H100.", "single points on a second search's paths with the learned potential PET-MAD and D3(BJ) (68 atoms): 97 s on 4 vCPUs (AMD EPYC).", "r²SCAN+rVV10 search for saddles and their ends in the DFT code, with the learned potential PET-MAD choosing the steps (68 atoms): 7,563 s on 16 vCPUs (Intel Xeon).", "r²SCAN+rVV10 relaxation of a molecule in the DFT code, with the learned potential PET-MAD choosing the steps, 2 runs (4 atoms): 92 to 93 s each on 8 vCPUs (AMD EPYC).", "r²SCAN+rVV10 single point of a molecule in the DFT code, with a search for lower electronic states, 2 runs (4 atoms): 60 to 71 s each on 8 vCPUs (AMD EPYC, Intel Xeon).", "rev-vdW-DF2 single point of a molecule in the DFT code, with a search for lower electronic states (4 atoms): 33 s on 8 vCPUs (AMD EPYC).", "RPBE single point of a molecule in the DFT code, with a search for lower electronic states (4 atoms): 18 s on 8 vCPUs (AMD EPYC).", "rev-vdW-DF2 single point, with a search for lower electronic states, 2 runs (68 atoms): 293 to 435 s each on 16 vCPUs (AMD EPYC).", "RPBE single point, with a search for lower electronic states, 2 runs (68 atoms): 363 to 804 s each on 16 vCPUs (AMD EPYC, Intel Xeon).", "rev-vdW-DF2 single points on 3 structures in the DFT code, with a search for lower electronic states (68 atoms): 947 s on 16 vCPUs (AMD EPYC).", "RPBE single points on 3 structures in the DFT code, with a search for lower electronic states (68 atoms): 1,323 s on 16 vCPUs (AMD EPYC).", "r²SCAN+rVV10 force constants by finite differences in the DFT code, 4 runs (64 to 68 atoms): 1,020 to 2,079 s each on 16 vCPUs (AMD EPYC, Intel Xeon).", "r²SCAN+rVV10 force constants by finite differences in the DFT code (4 atoms): 297 s on 8 vCPUs (AMD EPYC).", "search for paths from an adatom's other sides with the learned potential PET-MAD and D3(BJ) (68 atoms): 1,285 s on 16 vCPUs (Intel Xeon).", "relaxations with a learned potential, and not DFT (68 atoms): 1 s on one shared H100.", "r²SCAN+rVV10 rough relaxation of a proposed saddle across its mode in the DFT code, with the learned potential PET-MAD choosing the steps (68 atoms): 192 s on 16 vCPUs (Intel Xeon)."]}